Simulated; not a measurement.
{"formula": "ScTaO4", "space_group": "Pnc2", "property": "point defect", "of": {"defect": "Mg on Sc's site"}, "method": {"name": "r²SCAN supercell at one k-point, searched from several starting structures in PBEsol, corrected for its size, and set against HSE06's band edges", "program": "VASP 6.6.1, with our DFT code for the band edges and the permittivity, and pydefect 0.10.1 for the correction", "known_error": "Twenty-four acceptors' levels were 0.26 eV from measured ones on average, and mostly too deep; formation energies were 0.5 eV off for Schottky and Frenkel pairs, nearly all in halides, and a like calculation of neutral oxygen vacancies was 0.8 eV off."}, "notes": ["Charges from +3 to −1 were calculated, in a supercell of 96 atoms whose images lie 11.1 Å apart. There, at one mean-value k-point, away from Γ, VASP relaxed 15 defect structures with PBEsol, and then, with r²SCAN, the best at each charge that the defect held. A relaxation stops, often at its first step in the second functional, once it is predicted to gain under 4 meV more in the first or 8 meV in the second, and that gain is counted. One that runs out of steps may have up to 50 meV left. The size correction (after Kumagai and Oba) uses a static permittivity of 21 to 27 by axis.", "The remaining notes are on the crystal's structure and ground state.", "In a wide-gap oxide of Ti, V, Nb, Ta, Mo or W, the gap in r²SCAN is typically 0 to 15% below the measured edge of absorption, by our tests."], "caution": "Some of these results are doubtful; see the notes after them.", "structure": {"cell": {"a": 5.141, "b": 4.781, "c": 5.686}, "sites": [["Sc", "2a", 0, 0, 0], ["Ta", "2b", 0.5, 0, 0.354], ["O", "4c", 0.1862, 0.212, 0.2857], ["O", "4c", 0.342, 0.738, 0.5638]], "relaxed_in": "r²SCAN", "starting_structure": "a calculated one from the Alexandria database"}, "values": {"host_band_gap_eV": 5.24, "stable_charges": [1, 0, -1], "further_charges_may_be_stable": true, "transition_levels": [{"charges": "+1/0", "above_valence_band_eV": 0.78, "below_conduction_band_eV": 4.46}, {"charges": "0/-1", "above_valence_band_eV": 0.97, "below_conduction_band_eV": 4.27}], "formation_energy_with_fermi_level_at_valence_band_top_eV": {"+1": 0.98, "0": 1.77, "-1": 2.74}, "formation_energy_with_fermi_level_in_mid_gap_eV": 0.12, "growth_for_these_energies": {"favours_the_defect": "most", "chemical_potentials_from_elements_at_0_K_eV": {"Mg": -4.99, "Sc": -8.07}, "in_equilibrium_with": ["O₂ gas at 1000 K and 1 bar", "solid Mg₄Ta₂O₉ from the Materials Project", "solid MgTa₂O₆ from the Materials Project"]}, "unpaired_electrons": {"+1": 0, "0": 1, "-1": 0}, "capture_of_a_carrier": {"charge_before": 0, "captures": "electron", "zero_phonon_line_eV": 4.27, "relaxation_energy_eV": 1.29, "mean_phonon_energy_meV": 58, "huang_rhys_factor": 22.2, "classical_barrier_to_nonradiative_capture_eV": 1.72, "emission_peak_if_radiative_eV": 2.98, "emission_width_at_300_K_eV": 0.72}}, "ground_state": {"method": "r²SCAN", "program": "our DFT code", "energy_above_hull_meV_per_atom": 17, "magnetic_order": "none"}, "notes_on_the_results": {"notes": ["Aligned by the mean electrostatic potential, HSE06's valence-band top lies 0.71 eV below r²SCAN's, and its conduction-band bottom 0.39 eV above r²SCAN's, whose gap is 4.14 eV with the supercell's settings. These values leave out spin–orbit coupling, which narrows the ground state's gap by 0.02 eV. Unless it is said below, a deep level stays put while those edges move, so its depth changes by that edge's shift.", "At a charge of −1, it has 6 O at 2.09 to 2.14 Å, where Sc had 6 O at 2.07 to 2.14 Å. At a charge of 0, with one unpaired electron and 70% of the atoms' spin on one O, it has 6 O at 2.05 to 2.12 Å, where Sc had 6 O at 2.07 to 2.14 Å. At a charge of +1, it has 6 O at 1.95 to 2.20 Å, where Sc had 6 O at 2.07 to 2.14 Å, and lies 0.3 Å off the site, and one O atom has moved 1.0 Å off its site, and two O have formed a bond of 1.51 Å. At a charge of +2, with one unpaired electron and 71% of the atoms' spin on two O, it has 6 O at 1.91 to 2.23 Å, where Sc had 6 O at 2.07 to 2.14 Å, and lies 0.4 Å off the site, and one O atom has moved 1.1 Å off its site, and two O have formed a bond of 1.38 Å.", "At a charge of 0 the defect can capture an electron from the conduction-band bottom, which frees 4.27 eV. The atoms then move, by 2.6 amu^½ Å in mass-weighted distance, and give 1.29 eV to phonons, so the emission peaks at 2.98 eV. Of that relaxation, 0.32 eV is the correction for the cell's size, mostly for the ions' polarisation beyond it. The motion and its forces are only those within the cell. By the forces that set off that motion, the phonons' mean energy is 58 meV, and so the Huang–Rhys factor is 22. That makes the band 0.64 eV wide at half its height in the cold, and 0.72 eV at 300 K. The two states' parabolas cross 1.7 eV up, which is the classical barrier to capture without light. Any error in HSE06's gap passes into these energies. Stiff modes rule the phonons' mean energy, so the Huang–Rhys factor is a lower bound. The electron is taken from its band's edge, though by this method it first traps itself in this crystal, by 0.30 eV, which would lower the zero-phonon line by as much. In our tests in GaN, this method's emission peaks were 0.15 to 0.9 eV too low.", "At a charge of +2 the last hole lies on the host, is repelled by the defect, and is bound by less than the valence-band top moves from r²SCAN to HSE06, so that charge isn't counted. Whether a charge more positive than +1 is stable isn't known, since that turns on an energy that this method can't give.", "These numbers aren't settled, and are only for information. With the Fermi level at the valence-band top, the formation energy came out at 0.30 eV at a charge of +2. Counted from the valence-band top, the runs put the level (+2/+1) at 0.68 eV.", "O₂ is taken as no richer than at 1000 K and 1 bar, and all else is at 0 K. With the Fermi level less than 2.50 eV below the conduction-band bottom its energy is below zero, so it would form until it had pushed the Fermi level back.", "By this method, the last hole at a charge of +1 is bound hardly more deeply, if at all, than one that traps itself in the perfect crystal, which gains 0.71 eV with its self-interaction avoided. So it may belong or pass to the host, and that charge may not be stable. The charge 0 is stable by only 0.09 eV, which is within this method's error, so it may not be stable at all. This Mg has no valence electron left to give once the defect's charge is −1, so at +1 the further holes are on the host's atoms. Only the nearest neighbours are listed, so longer bonds may be left out. In such a compound of Ta, HSE06's gap may be too wide as well as too narrow, and the levels' depths err with it. The edges' error also passes into the formation energies of charged states, and of those with a shallow or localised carrier.", "The remaining notes are on the crystal's structure and ground state.", "The crystal lies 17 meV per atom above another structure of this formula, one from the Materials Project in space group P2/c."]}, "run_times": {"this_property": ["Our DFT code, r²SCAN single point (12 atoms, 72 k-points): 10 s on 4 vCPUs (AMD EPYC).", "Our DFT code, HSE06 single point with band energies (12 atoms, 36 k-points, bands at 1 k-point): 24 s on 16 vCPUs (AMD EPYC).", "Our DFT code, r²SCAN single point with band energies (12 atoms, 128 k-points, bands at 4 k-points): 13 s on 4 vCPUs (AMD EPYC).", "Our DFT code, r²SCAN DFPT Γ-point phonons, permittivity and Born charges with their ground state (12 atoms, 72 k-points, further k-points of its own for the field's response): 25 s on 16 vCPUs (AMD EPYC).", "pydefect, finite-size charge corrections, 17 runs: 2 to 4 s each on 4 vCPUs, summing to 51 s.", "Its runs, timed or not, include those on the perfect crystal, and any on an element, but not those behind its hull of competing phases."]}}